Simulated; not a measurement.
{"formula": "ScZrRuAg", "space_group": "P4mm", "property": "electric field gradients and quadrupole couplings", "method": {"name": "r²SCAN", "program": "dft", "known_error": "In our tests on 74 crystals, 83 quadrupole couplings of various elements lay typically 10% from the measured ones, and within 25% four times in five, though small ones can be far off."}, "notes": ["The gradients are for atoms at rest. Vzz is the tensor's principal value of largest size. A coupling is the size of eQVzz/h, for the isotope's tabulated quadrupole moment Q (Stone, IAEA, INDC(NDS)-0833, 2021)."], "caution": "Some of these results are doubtful; see the notes after them.", "values": {"sites": {"Sc": {"Vzz_1e21_V_per_m2": -0.08, "asymmetry": 0.0, "Vzz_axis": "along c", "isotope": "45Sc", "quadrupole_coupling_size_MHz": 0.445, "highest_NQR_line_MHz": 0.095}, "Zr": {"Vzz_1e21_V_per_m2": 1.23, "asymmetry": 0.0, "isotope": "91Zr", "quadrupole_coupling_size_MHz": 5.21, "highest_NQR_line_MHz": 1.56}, "Ru": {"Vzz_1e21_V_per_m2": 2.05, "asymmetry": 0.0, "isotope": "101Ru", "quadrupole_coupling_size_MHz": 22.8, "highest_NQR_line_MHz": 6.84}, "Ag": {"Vzz_1e21_V_per_m2": -0.85, "asymmetry": 0.0}}}, "structure": {"cell": {"a": 3.235, "c": 7.083}, "sites": [["Sc", "1a", 0, 0, 0], ["Zr", "1a", 0, 0, 0.4519], ["Ru", "1b", 0.5, 0.5, 0.2319], ["Ag", "1b", 0.5, 0.5, 0.7355]], "relaxed_in": "r²SCAN", "starting_structure": "a calculated one from the Alexandria database"}, "ground_state": {"method": "r²SCAN", "program": "dft", "energy_above_hull_meV_per_atom": 68, "magnetic_order": "none"}, "notes_on_the_results": {"notes": ["At Zr, Ru and Ag, a coarser mesh of k-points may change the gradient by up to a quarter, or by 0.04 × 10²¹ V/m² where it is small."]}, "run_times": {"this_property": ["r²SCAN single point with electric field gradients (4 atoms, 12,716 k-points): 21 s on 16 vCPUs (AMD EPYC).", "r²SCAN single point with electric field gradients (4 atoms, 5,184 k-points): 30 s on 4 vCPUs (AMD EPYC).", "Together these used 7.6 vCPU-minutes."]}}